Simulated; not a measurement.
{"formula": "C16H8N6", "space_group": "P2_1/c", "property": "electric field gradients and quadrupole couplings", "method": {"name": "r²SCAN+rVV10", "program": "dft", "known_error": "In our tests on 74 crystals, 83 quadrupole couplings of various elements lay typically 10% from the measured ones, and within 25% four times in five, though small ones can be far off."}, "notes": ["The gradients are for atoms at rest. Vzz is the tensor's principal value of largest size. A coupling is the size of eQVzz/h, for the isotope's tabulated quadrupole moment Q (Stone, IAEA, INDC(NDS)-0833, 2021). A site's number counts its element's sites in the structure's order.", "Our tests had no ²H, and no ¹⁴N in a molecule. Where water or a CH₃, NH₃ or NH₄ group turns, a measured coupling is an average, and can be far smaller."], "caution": "The crystal's structure or ground state is in some doubt; see the notes after the results.", "structure": {"cell": {"a": 4.748, "b": 12.051, "c": 11.137, "beta": 91.67}, "sites": [["C", "4e", 0.0161, 0.1709, 0.165], ["C", "4e", 0.0474, 0.1486, 0.509], ["C", "4e", 0.1338, 0.7351, 0.0183], ["C", "4e", 0.149, 0.6739, 0.4411], ["C", "4e", 0.1931, 0.2415, 0.6946], ["C", "4e", 0.21, 0.1511, 0.616], ["C", "4e", 0.3349, 0.581, 0.4726], ["C", "4e", 0.3918, 0.0605, 0.6441], ["H", "4e", 0.0057, 0.0996, 0.2237], ["H", "4e", 0.0689, 0.0798, 0.4477], ["H", "4e", 0.2611, 0.7331, 0.1004], ["H", "4e", 0.3166, 0.2419, 0.7779], ["N", "4e", 0.2858, 0.0173, 0.919], ["N", "4e", 0.4643, 0.0147, 0.3335], ["N", "4e", 0.4546, 0.0995, 0.9466]], "relaxed_in": "r²SCAN+rVV10", "starting_structure": "a measured one from the Crystallography Open Database"}, "values": {"sites": {"C1": {"Vzz_1e21_V_per_m2": 3.27, "asymmetry": 0.17}, "C2": {"Vzz_1e21_V_per_m2": 3.21, "asymmetry": 0.28}, "C3": {"Vzz_1e21_V_per_m2": 3.21, "asymmetry": 0.13}, "C4": {"Vzz_1e21_V_per_m2": 2.57, "asymmetry": 0.59}, "C5": {"Vzz_1e21_V_per_m2": 3.26, "asymmetry": 0.28}, "C6": {"Vzz_1e21_V_per_m2": -2.18, "asymmetry": 0.35}, "C7": {"Vzz_1e21_V_per_m2": 2.78, "asymmetry": 0.63}, "C8": {"Vzz_1e21_V_per_m2": -3.72, "asymmetry": 0.04}, "H1": {"Vzz_1e21_V_per_m2": 2.86, "asymmetry": 0.05, "isotope": "2H", "quadrupole_coupling_size_MHz": 0.197, "highest_NQR_line_MHz": 0.15}, "H2": {"Vzz_1e21_V_per_m2": 2.85, "asymmetry": 0.07, "isotope": "2H", "quadrupole_coupling_size_MHz": 0.197, "highest_NQR_line_MHz": 0.151}, "H3": {"Vzz_1e21_V_per_m2": 2.88, "asymmetry": 0.05, "isotope": "2H", "quadrupole_coupling_size_MHz": 0.199, "highest_NQR_line_MHz": 0.152}, "H4": {"Vzz_1e21_V_per_m2": 2.81, "asymmetry": 0.06, "isotope": "2H", "quadrupole_coupling_size_MHz": 0.194, "highest_NQR_line_MHz": 0.149}, "N1": {"Vzz_1e21_V_per_m2": -11.6, "asymmetry": 0.22, "Vzz_axis": "at 68° to its shortest bond (to N)", "isotope": "14N", "quadrupole_coupling_size_MHz": 5.76, "highest_NQR_line_MHz": 4.63}, "N2": {"Vzz_1e21_V_per_m2": -7.98, "asymmetry": 0.09, "Vzz_axis": "towards a neighbouring C", "isotope": "14N", "quadrupole_coupling_size_MHz": 3.94, "highest_NQR_line_MHz": 3.04}, "N3": {"Vzz_1e21_V_per_m2": -11.6, "asymmetry": 0.21, "Vzz_axis": "at 68° to its shortest bond (to N)", "isotope": "14N", "quadrupole_coupling_size_MHz": 5.74, "highest_NQR_line_MHz": 4.6}}}, "ground_state": {"method": "r²SCAN+rVV10", "program": "dft", "energy_above_hull_meV_per_atom": 347, "magnetic_order": "none"}, "notes_on_the_results": {"notes": ["By Löwdin's projections, N1's p orbital along the axis of Vzz holds 1.59 electrons, and the two across it 1.05 each on average; N2's p orbital along the axis of Vzz holds 1.50 electrons, and the two across it 1.11 each on average; N3's p orbital along the axis of Vzz holds 1.59 electrons, and the two across it 1.05 each on average. These counts move charge from anions to cations, so they compare only between sites with like neighbours, and to about 0.03 electron. In our tests such counts followed large changes of a gradient, but not always those of about 10%.", "The remaining notes are on the crystal's structure and ground state.", "Its volume ends 7% smaller than in the measured structure from which it began. The calculation leaves out thermal and zero-point expansion.", "In our tests on crystals of molecules, so narrow a gap in r²SCAN+rVV10 was typically 25 to 40% narrower than HSE06's, which may itself be too narrow."]}, "run_times": {"this_property": ["r²SCAN+rVV10 single point with electric field gradients (60 atoms, 72 k-points): 34 s on 16 vCPUs (Intel Xeon).", "r²SCAN+rVV10 single point (60 atoms, 72 k-points): 41 s on 16 vCPUs (AMD EPYC).", "Together these used 20 vCPU-minutes."]}}